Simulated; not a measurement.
{"formula": "V2Fe3Co4", "space_group": "C2/m", "property": "band gap", "method": {"name": "HSE06, without phonons or spin–orbit coupling", "program": "dft", "known_error": "In our tests HSE06 closed several narrow gaps, of up to 0.3 eV, and an optical one of 0.75 eV. A zero can also be false where the real crystal has a lower symmetry."}, "notes": ["The remaining notes are on the crystal's structure and ground state.", "r²SCAN puts the magnetic metals Cr, Fe and Co too low in energy beside many of their compounds, so one that has been made can seem unstable, most of all where that element is among its competing phases.", "r²SCAN can give a metal moments that are too large, or that the real one lacks, and can choose the wrong order."], "caution": "The crystal's structure or ground state is in some doubt; see the notes after the results.", "structure": {"cell": {"a": 8.982, "b": 2.915, "c": 8.536, "beta": 109.13}, "sites": [["V", "4i", 0.3328, 0, 0.7768], ["Fe", "2a", 0, 0, 0], ["Fe", "4i", 0.3367, 0, 0.4477], ["Co", "4i", 0.0037, 0, 0.6664], ["Co", "4i", 0.3349, 0, 0.1078]], "relaxed_in": "r²SCAN", "starting_structure": "a calculated one from the Alexandria database"}, "values": {"band_gap_eV": 0.0}, "ground_state": {"method": "r²SCAN", "program": "dft", "energy_above_hull_meV_per_atom": 120, "band_gap_eV": 0.0, "magnetic_order": "ferrimagnetic"}, "notes_on_the_results": {"notes": ["Neither spin has a gap at the Fermi level in HSE06.", "The remaining notes are on the crystal's structure and ground state.", "The crystal's relaxation moved far from the starting structure."]}, "run_times": {"this_property": ["HSE06 single point with band energies (9 atoms, 162 k-points, bands at 14 k-points, spin-polarised): 37 s on 16 vCPUs (AMD EPYC).", "HSE06 single point (9 atoms, 162 k-points, spin-polarised): 44 s on 16 vCPUs (Intel Xeon).", "Together these used 22 vCPU-minutes."]}}